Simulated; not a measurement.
{"formula": "Ca5Pd2Sb", "space_group": "I4/mcm", "property": "Mössbauer parameters", "of": {"nucleus": "121Sb"}, "method": {"name": "r²SCAN", "program": "dft", "known_error": "In our tests its isomer shifts missed 16 measured ones by 0.5 mm/s on average, and its quadrupole couplings missed 83 measured ones of various elements, three of them Sb's, by 10% in the median."}, "notes": ["The parameters are for atoms at rest. Velocities are for the γ ray of 37.13 keV. The coupling is eQVzz, for the ground level's tabulated quadrupole moment Q of −543 mb (Stone, IAEA, INDC(NDS)-0833, 2021).", "The isomer shift is against InSb, from the density at the nucleus by a straight line that is fitted to the measured shifts of 16 sites. In our tests that line put InSb itself at +0.47 mm/s, and not at zero. How well it ranks similar crystals hasn't been tested.", "Spin–orbit coupling is left out, which can move the gradients at and beside Sb. In our tests it moved some heavy elements' by next to nothing, and Bi's in Bi₂Se₃ by over half."], "values": {"sites": {"Sb": {"isomer_shift_mm_per_s": 1.11, "quadrupole_coupling_mm_per_s": -1.21, "Vzz_1e21_V_per_m2": 2.76, "asymmetry": 0, "Vzz_axis": "along c (towards a neighbouring Ca)"}}}, "structure": {"cell": {"a": 7.849, "c": 14.485}, "sites": [["Ca", "4c", 0, 0, 0], ["Ca", "16l", 0.1695, 0.6695, 0.137], ["Pd", "8h", 0.3765, 0.8765, 0], ["Sb", "4a", 0, 0, 0.25]], "relaxed_in": "r²SCAN", "starting_structure": "a calculated one, made by putting other elements into a structure from the Materials Project or the Crystallography Open Database and relaxing it with the learned potential PET-OMat"}, "ground_state": {"method": "r²SCAN", "program": "dft", "energy_above_hull_meV_per_atom": 24, "magnetic_order": "none"}, "notes_on_the_results": {"notes": ["By Löwdin's projections, Sb's valence shell holds 1.61 s and 4.26 p electrons, of which the p orbital along the axis of Vzz holds 1.40 electrons, and the two across it 1.43 each on average. These counts move charge from anions to cations, so they compare only between sites with like neighbours, and to about 0.03 electron. In our tests an imbalance of under 0.2 electron followed the gradient poorly. In a few test crystals an s electron was worth about −19 mm/s of shift, and a p electron +1."]}, "run_times": {"this_property": ["r²SCAN single point with electric field gradients (16 atoms, 432 k-points): 17 s on 16 vCPUs (AMD EPYC).", "r²SCAN single point with electric field gradients (16 atoms, 200 k-points): 28 s on 4 vCPUs (AMD EPYC).", "r²SCAN single point (16 atoms, 200 k-points): 39 s on 4 vCPUs (AMD EPYC).", "Together these used 9.0 vCPU-minutes."]}}